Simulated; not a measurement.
{"formula": "C12H14O6", "space_group": "P2_1/c", "property": "spin–orbit splittings at the band edges", "method": {"name": "r²SCAN with spin–orbit coupling", "program": "dft", "known_error": "In our tests on 11 semiconductors with no atom heavier than tellurium, r²SCAN's split-off energies were typically 5% under the measured ones (in Carrier and Wei, arXiv:cond-mat/0403409), while its gaps are usually too narrow, and its spin splittings have had only one test against measurement (Sakano et al., arXiv:1205.3005)."}, "notes": ["The bands, and so the gap, were made self-consistent with spin–orbit coupling, with no atom moved.", "The crystal has an inversion, which with time reversal keeps every level twofold, so no band's spins are split.", "Coordinates of k are in the reciprocal axes of the conventional cell.", "The remaining notes are on the crystal's structure and ground state.", "In a crystal of molecules, the gap in r²SCAN+rVV10 was typically 35 to 45% narrower than by G₀W₀ in our tests."], "structure": {"cell": {"a": 3.815, "b": 15.617, "c": 9.551, "beta": 105.51}, "sites": [["C", "4e", 0.0279, 0.0046, 0.3048], ["C", "4e", 0.0309, 0.0052, 0.1498], ["C", "4e", 0.1425, 0.0638, 0.933], ["C", "4e", 0.1802, 0.0705, 0.0815], ["C", "4e", 0.3113, 0.7347, 0.7939], ["C", "4e", 0.4815, 0.2053, 0.0902], ["H", "4e", 0.0868, 0.731, 0.2206], ["H", "4e", 0.1707, 0.0585, 0.4887], ["H", "4e", 0.202, 0.6816, 0.8434], ["H", "4e", 0.256, 0.1118, 0.8765], ["H", "4e", 0.2469, 0.2367, 0.0161], ["H", "4e", 0.3432, 0.6803, 0.4742], ["H", "4e", 0.4886, 0.7083, 0.7323], ["O", "4e", 0.1374, 0.0525, 0.6493], ["O", "4e", 0.2024, 0.0662, 0.3875], ["O", "4e", 0.3565, 0.1359, 0.1627]], "relaxed_in": "r²SCAN+rVV10", "starting_structure": "a measured one from the Crystallography Open Database"}, "values": {"r²SCAN_gap_without_the_coupling_eV": 2.4, "r²SCAN_gap_with_the_coupling_eV": 2.4, "valence_top_at": "Γ", "conduction_bottom_at": "zone-boundary point k = (0.5, 0, 0)", "valence_spin_splitting_meV": 0, "valence_spin_splitting_coefficient_α_eV_Å": 0, "conduction_spin_splitting_meV": 0, "conduction_spin_splitting_coefficient_α_eV_Å": 0}, "ground_state": {"method": "r²SCAN+rVV10", "program": "dft", "energy_above_hull_meV_per_atom": 189, "magnetic_order": "none"}, "notes_on_the_results": {"notes": ["Without the coupling, neither edge is a threefold level that lies clear of the other bands, so no split-off energy is given.", "The remaining notes are on the crystal's structure and ground state.", "Its volume ends 6% smaller than in the measured structure from which it began. The calculation leaves out thermal and zero-point expansion."]}, "run_times": {"this_property": ["r²SCAN single point, 2 runs (64 atoms): 8 s (20 k-points) and 13 s (72 k-points) on 16 vCPUs (AMD EPYC).", "r²SCAN single point with band energies, 2 runs (64 atoms, 20 k-points): 10 s (bands at 20 k-points) and 19 s (bands at 56 k-points) on 16 vCPUs (AMD EPYC).", "r²SCAN+SOC single point with band energies (64 atoms, 20 k-points, with a search for the band edges over many further k-points): 20 s on 16 vCPUs (AMD EPYC).", "Together these used 19 vCPU-minutes."]}}